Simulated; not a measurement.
{"formula": "ZnNi2F6", "space_group": "P4_2/mnm", "property": "lattice thermal conductivity", "of": {"temperature_K": 600}, "method": {"name": "the phonons' Boltzmann equation with three-phonon, four-phonon and isotope scattering but none by spins, and wave-like tunnelling between branches, on forces from r²SCAN+U", "program": "The DFT code, phono3py 4.13 and FourPhonon 1.3, with our own scripts for the force constants", "known_error": "In our test of r²SCAN near 300 K on 7 crystals with such strongly damped phonons, it was typically a factor of 1.4 from the measured value, and mostly too low. None of those was a metal or a magnet, or held hydrogen."}, "notes": ["The crystal is taken as perfectly ordered, and any mixing of its elements on one kind of site, as in a solid solution, would usually lower the conductivity, and greatly if their masses differ widely.", "The conductivity is a mean over directions, for the perfect lattice as it is at 0 K, whether or not that survives to this temperature.", "The force constants were fitted to the forces in 66 randomly displaced supercells, with Born charges found by perturbation theory with PBEsol+U, on the crystal as relaxed in that, with a U of 6.2 eV on Ni.", "The forces are those of the antiferromagnetic state that was calculated, at 0 K. Heat that the spins carry is left out, and so is their scattering of phonons. That scattering would lower the lattice's part, above all where the spins are disordered. In our test at 300 K, MnF₂, MnO and MnTe, and NiO and Fe₂O₃ with a U, came out at 0.7 to 1.4 times their measured conductivities, but Cr₂O₃ at 3.4 times.", "The strongest bonds set the cubic forces' share, which says little of a loosely held atom.", "The carriers' medians are weighted by the heat that each mode carries, and that of the free path needn't be the product of the other two. These medians follow whichever modes still carry the heat, so more scattering can raise them.", "Branches are counted from the lowest at each wavevector.", "The phonons' mesh has 405 wavevectors, and a listed mode's share of the heat is that of all its equivalent wavevectors together. The modes nearest Γ also stand for the longer waves that the mesh misses, so their shares, and those of the lowest frequencies, depend on the mesh. The four-phonon rates are sampled at random, so the lifetime and share of a mode that is scattered mostly that way can be far off.", "Tunnelling between branches is in the conductivity, and is left out of the shares of the heat and of the medians.", "An element's sites are numbered in the order in which the structure lists them.", "The heat capacity and the diffusivity too are the vibrations' alone.", "Wavevectors q are in the reciprocal axes of the conventional cell.", "The remaining notes are on the crystal's structure and ground state.", "In our tests on five chlorides and bromides, the gap in r²SCAN with a U was up to 1.5 eV too narrow. We have tested no fluoride, whose gap may be several eV too narrow.", "r²SCAN+U can choose the wrong magnetic order, or give one to a crystal that really has none."], "caution": "Some of these results are doubtful; see the notes after them.", "structure": {"cell": {"a": 4.675, "c": 9.289}, "sites": [["Zn", "2a", 0, 0, 0], ["Ni", "4e", 0, 0, 0.3332], ["F", "4f", 0.305, 0.305, 0], ["F", "8j", 0.3027, 0.3027, 0.3322]], "relaxed_in": "r²SCAN+U (U = 2.4 eV on Ni)", "starting_structure": "a calculated one from the Alexandria database"}, "values": {"conductivity_W_per_m_K": 5.1, "conductivity_by_axis_W_per_m_K": {"a": 4.5, "b": 4.5, "c": 6.3}, "isotopically_pure_conductivity_W_per_m_K": 5.1, "conductivity_in_100_nm_grains_W_per_m_K": 4.3, "conductivity_by_axis_within_one_100_nm_grain_W_per_m_K": {"a": 3.9, "b": 3.9, "c": 5.3}, "frequency_below_which_heat_is_carried_in_100_nm_grains_cm-1": {"50%": 94, "90%": 212}, "percent_of_heat_by_the_lowest_three_branches_in_100_nm_grains": 51, "lattice_thermal_diffusivity_mm2_per_s": 1.5, "isochoric_heat_capacity_MJ_per_m3_K": 3.51, "heat_carriers": {"median_free_path_nm": 8.9, "median_speed_km_per_s": 2.9, "median_lifetime_ps": 2.8, "percent_of_heat_capacity_that_carries_half_the_heat": 1.9}, "frequency_below_which_heat_is_carried_cm-1": {"50%": 84, "90%": 204}, "percent_of_heat_by_frequency_cm-1": {"0 to 50": 29, "50 to 100": 32, "100 to 150": 19, "150 to 200": 9, "200 to 250": 6, "250 to 300": 2, "over 300": 3}, "percent_of_heat_by_branch": {"1": 26, "2": 18, "3": 13, "4": 5, "5": 3, "6": 5, "7 to 54": 29}, "modes_that_carry_the_most_heat": [{"branch": 1, "at": "q = (1/9, 0, 1/5)", "equivalent_wavevectors": 8, "frequency_cm-1": 31, "speed_km_per_s": 2.9, "lifetime_ps": 29, "percent_of_heat": 3.5}, {"branch": 3, "at": "q = (1/9, 0, 1/5)", "equivalent_wavevectors": 8, "frequency_cm-1": 64, "speed_km_per_s": 6.0, "lifetime_ps": 5.4, "percent_of_heat": 2.9}, {"branch": 3, "at": "q = (0, 0, 1/5)", "equivalent_wavevectors": 2, "frequency_cm-1": 48, "speed_km_per_s": 6.6, "lifetime_ps": 16, "percent_of_heat": 2.8}, {"branch": 1, "at": "q = (1/9, 0, 0)", "equivalent_wavevectors": 4, "frequency_cm-1": 24, "speed_km_per_s": 3.0, "lifetime_ps": 35, "percent_of_heat": 2.7}, {"branch": 3, "at": "q = (1/9, 0, 0)", "equivalent_wavevectors": 4, "frequency_cm-1": 42, "speed_km_per_s": 5.2, "lifetime_ps": 8.9, "percent_of_heat": 2.2}, {"branch": 2, "at": "q = (1/9, 0, 1/5)", "equivalent_wavevectors": 8, "frequency_cm-1": 41, "speed_km_per_s": 3.9, "lifetime_ps": 8.8, "percent_of_heat": 1.9}, {"branch": 2, "at": "q = (1/9, 1/9, 1/5)", "equivalent_wavevectors": 8, "frequency_cm-1": 46, "speed_km_per_s": 3.5, "lifetime_ps": 12, "percent_of_heat": 1.9}, {"branch": 2, "at": "q = (1/9, 0, 0)", "equivalent_wavevectors": 4, "frequency_cm-1": 35, "speed_km_per_s": 4.3, "lifetime_ps": 11, "percent_of_heat": 1.8}], "heat_capacity_weighted_anharmonic_linewidth_percent_of_frequency": 4.4, "cubic_forces_at_classical_thermal_displacements_percent_of_harmonic": 29, "four_phonon_percent_of_heat_carrying_phonons_scattering": 16, "tunnelling_percent_of_conductivity": 15}, "ground_state": {"method": "r²SCAN+U", "program": "dft", "energy_above_hull_meV_per_atom": 1, "magnetic_order": "antiferromagnetic"}, "notes_on_the_results": {"notes": ["The conductivity would be 18% higher without four-phonon scattering, and 1% lower in the relaxation-time approximation.", "Our own correction for the longest sound waves, which phono3py's mesh samples poorly, gives 9% of the conductivity.", "The grains' walls are taken to scatter every phonon. The conductivity in grains includes 0.75 W/(m K) of tunnelling, which was calculated again with the walls' scattering added to the modes' widths. The values by axis within one grain include tunnelling.", "Tunnelling isn't calculated again for the mean values without four-phonon scattering and with one isotope of each element, but is held at 0.75 W/(m K).", "By the fitted force constants, the lowest optical mode at Γ is 59 cm⁻¹, moving the atoms mostly perpendicular to c, with 100% of its kinetic energy on F (67% on F2 and 33% on F1); and the lowest mode of the waves that double the cell, at Z, is 54 cm⁻¹, moving the atoms mostly perpendicular to c, with 37% of its kinetic energy on Ni, 34% on F (24% on F2 and 11% on F1) and 28% on Zn. A mode can be low because its atoms are heavy, so these shares needn't show which atom is held most loosely.", "At 600 K its phonons are strongly damped. Heat then also shifts their frequencies, which is left out, and can change the value by a third or more.", "A separate calculation of its harmonic spectrum, by frozen waves, found no imaginary mode at its own wavevectors."]}, "run_times": {"this_property": ["Drawing of randomly displaced supercells: 2 s on 4 vCPUs (Intel Xeon).", "r²SCAN+U single point, 70 runs (spin-polarised): from 14 s (54 atoms, 2×2×2 k-mesh) to 2.9 min (90 atoms, 8 k-points) on 16 vCPUs, summing to 44 min.", "PBEsol+U single point, 2 runs (18 atoms, spin-polarised): 14 s (75 k-points) and 25 s (192 k-points) on 4 vCPUs (AMD EPYC).", "PBEsol+U relaxation (18 atoms, 75 k-points, spin-polarised, 5 steps): 20 s on 4 vCPUs (AMD EPYC).", "PBEsol+U single point with band energies (18 atoms, 192 k-points, bands at 59 k-points, spin-polarised): 23 s on 16 vCPUs (AMD EPYC).", "PBEsol+U single point with band energies (18 atoms, 192 k-points, bands at 10 k-points, spin-polarised): 33 s on 4 vCPUs (AMD EPYC).", "PBEsol+U DFPT permittivity and Born charges with their ground state (18 atoms, 75 k-points, further k-points of its own for the field's response, spin-polarised): 40 s on 16 vCPUs (AMD EPYC).", "phono3py and FourPhonon, phonon Boltzmann transport with three-phonon scattering and randomly sampled four-phonon processes, after a fit of force constants to given forces (18 atoms, 405 three-phonon q-points): 2.2 min on 16 vCPUs (AMD EPYC).", "Together these used 13 vCPU-hours."]}}